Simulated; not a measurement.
{"formula": "Rb2LiPuF6", "space_group": "Fm-3m", "property": "magnetic ground state among collinear orders", "method": {"name": "r²SCAN+U (U = 1 eV on Pu)", "program": "dft", "known_error": "Our tests don't give its error for the magnetic order of a compound of Np or Pu, and it can choose the wrong order, or give one to a crystal that really has none."}, "notes": ["The moments are spins alone, and a site's is that within a sphere whose radius is about 0.4 of its atom's shortest bond.", "The values with spin–orbit coupling rest on a further run, with no atom moved and the spins started along c. All the others leave it out. A small change in an actinide's spin doesn't show that the coupling matters little.", "The moments on plutonium are the spins alone, without the orbital moment, which opposes the spin and is usually as large or larger. The real moments on plutonium, and their order, may be quite different, or they may vanish. With five 5f electrons plutonium's real moment is about 1 μB at most, and with six it is zero, so a larger spin here doesn't mean a larger real moment.", "With spin–orbit coupling a gap in r²SCAN+U is usually too narrow, so it needn't be nearer the real one than the gap without."], "caution": "Some of these results are doubtful; see the notes after them.", "values": {"magnetic_order": "ferromagnetic", "kind_of_order_is_decided_in_this_method": false, "net_moment_μB_per_formula_unit": 5.0, "magnetisation_T": 0.35, "site_moments_μB": {"Pu": 4.35}, "with_spin_orbit": {"sizes_of_spin_moments_μB": {"Pu": 4.2}, "net_spin_moment_μB_per_formula_unit": 4.86}, "without_it_on_the_same_k_points": {"sizes_of_spin_moments_μB": {"Pu": 4.35}, "net_spin_moment_μB_per_formula_unit": 5.0}, "list_of_orders": [{"order": "spins opposed in none of the Pu–Pu pairs at 6.14 Å and all at 6.16 Å", "energy_meV_per_magnetic_atom": -0.1}, {"order": "parallel spins", "energy_meV_per_magnetic_atom": 0}, {"order": "spins opposed in half of the Pu–Pu pairs at 6.14 Å and half at 6.16 Å", "energy_meV_per_magnetic_atom": 0.0}, {"order": "spins opposed in all of the Pu–Pu pairs at 6.14 Å and half at 6.16 Å", "energy_meV_per_magnetic_atom": 0.2}]}, "structure": {"cell": {"a": 8.7}, "sites": [["Rb", "8c", 0.25, 0.25, 0.25], ["Li", "4a", 0, 0, 0], ["Pu", "4b", 0.5, 0.5, 0.5], ["F", "24e", 0.2385, 0, 0]], "relaxed_in": "r²SCAN+U (U = 1 eV on Pu)", "starting_structure": "a calculated one from the Alexandria database"}, "ground_state": {"method": "r²SCAN+U", "program": "dft", "energy_above_hull_meV_per_atom": 68}, "notes_on_the_results": {"notes": ["By their coarse meshes of k-points, the list's energies can be several meV off.", "The lowest orders that were compared lie within 1 meV per magnetic atom of each other, so in this method the crystal would order only below about 10 K, if at all, unless other pairs of spins couple more strongly.", "The magnetic order is undecided, since the lowest states are too close to rank with confidence. One of them has opposed spins and no net moment, and the values are for another.", "This is the lowest state found from four collinear starts. The list's distances and energies, per Pu, are from rougher runs with fewer k-points, on the structure relaxed from parallel spins. With the full k-points, and relaxed only where that promised a gain, the best other state lies 0.1 meV per Pu higher.", "An order of the f orbitals strains the crystal by up to 0.4% and shifts atoms by up to 0.02 Å, which is averaged out in the structure that is given. Before that averaging, Pu has 6 F (4 at 2.26 and 2 at 2.30 Å).", "The electrons with a U may settle in several states, and this is the lowest that a search found in this cell. The orbitals with a U have less symmetry than the starting structure, and the atoms were free to follow. A run that starts from free atoms' orbitals, with high parallel spins, ends instead in a metal. That lies 89 meV per atom above the lowest state that a search of the orbitals finds, with both on a starting guess that a learned potential had relaxed and DFT hadn't."]}}